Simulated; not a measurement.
{"formula": "Cs2PoS2", "space_group": "Cmc2_1", "property": "effective masses", "method": {"name": "r²SCAN+rVV10 without spin–orbit coupling or phonons, as the bare bands' conductivity masses, averaged over each edge's carriers at 300 K", "program": "The DFT code and BoltzTraP2 26.3.1", "known_error": "In our tests against HSE06 with spin–orbit coupling, r²SCAN's mean masses were 8% off for the electrons of 12 semiconductors and 13% off for the holes of nine, which were mostly too light."}, "notes": ["A carrier's mass is the harmonic mean over directions.", "The distance to the next band is the least at one k-point, among the states within 0.1 eV of the edge.", "Spin–orbit coupling on its heavy atoms can change the masses markedly.", "Coordinates of k are in the reciprocal axes of the conventional cell.", "The remaining notes are on the crystal's structure and ground state.", "Nearly all the compounds of Po from which the hull is built are copies of like elements' compounds, so a missing competing phase is likelier than usual.", "Without spin–orbit coupling, the gap in r²SCAN+rVV10 of a compound of Pb, Bi or Po can be far wider than the real one, as it is in PbTe and Bi₂Te₃.", "With spin–orbit coupling a gap in r²SCAN+rVV10 is usually too narrow, so it needn't be nearer the real one than the gap without."], "structure": {"cell": {"a": 7.678, "b": 11.51, "c": 7.977}, "sites": [["Cs", "4a", 0, 0.0711, 0], ["Cs", "4a", 0, 0.4039, 0.1844], ["Po", "4a", 0, 0.2717, 0.6331], ["S", "8b", 0.2469, 0.3301, 0.8316]], "relaxed_in": "r²SCAN+rVV10", "starting_structure": "a guess, made by putting other elements into another crystal's structure, with its cell estimated from like compounds, by learned potentials and a fit to DFT's volumes"}, "values": {"electron_mass_mₑ": 0.59, "electron_masses_by_direction_mₑ": {"along a": 0.36, "along c": 0.44, "along b": 10}, "electron_density_of_states_mass_mₑ": 1.2, "effective_density_of_conduction_states_at_300_K_per_cm3": 3.4e+19, "conduction_bottom_at": "zone-boundary point k = (0, 1, 0)", "distance_to_the_next_conduction_band_eV": 0.29, "hole_mass_mₑ": 1.6, "hole_masses_by_direction_mₑ": {"along c": 0.97, "along a": 1.5, "along b": 4.9}, "hole_density_of_states_mass_mₑ": 3.2, "effective_density_of_valence_states_at_300_K_per_cm3": 1.4e+20, "valence_top_at": "near k = (0, 0.92, 0.19)", "distance_to_the_next_valence_band_eV": 0.18}, "ground_state": {"method": "r²SCAN+rVV10", "program": "dft", "energy_above_hull_meV_per_atom": 0, "magnetic_order": "none"}, "run_times": {"this_property": ["r²SCAN+rVV10 single point with band energies, 2 runs (10 atoms, 36 k-points): 33 s (bands at 2 k-points) and 80 s (bands at 36 k-points) on 4 vCPUs (Intel Xeon).", "r²SCAN+rVV10 single point with band energies, 5 runs (10 atoms, 36 k-points): from 51 s (bands at 257 k-points) to 78 s (bands at 320 k-points) on 16 vCPUs (Intel Xeon), summing to 5.4 min.", "BoltzTraP2, band interpolation and Boltzmann transport (10 atoms, 4 bands, 711 irreducible k-points): 12 s on 4 vCPUs (Intel Xeon).", "Together these used 94 vCPU-minutes."]}}